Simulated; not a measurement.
{"step": "CH2CHCH* → C2H2* + CH2*", "face": "NiAl(100)", "about": "Part of a network of reactions for the thermal atomic layer deposition of NiAl on itself. The slab was cut from the crystal at rev-vdW-DF2's lattice (a = 2.881 Å), and is 8.6 Å thick, with its lowest 57% of atoms held and Al outermost. In rev-vdW-DF2 its surface energy is 26% above that of the lowest face that was tried, (110), at chemical potentials midway between those of the film's equilibria with its two neighbouring solids. In rev-vdW-DF2's tests of this slab with Cl, CO and an adatom, a finer k-mesh than the energies' moved an energy of adsorption by up to 0.02 eV (1.4%), a wider cell (where the site was the same) by 0.007 eV (0.4%), and more held layers by 0.03 eV (1.9%), where the percentages are of those energies' mean size.", "method": "Plane-wave PAW DFT in our DFT code. rev-vdW-DF2 made the structures and vibrations, from starts that learned potentials proposed, and r²SCAN+rVV10, optB88-vdW and RPBE are single points on those structures. optB88-vdW is close kin to rev-vdW-DF2, so their agreement shows little, and RPBE has no dispersion, so it binds large fragments too weakly. A star marks what is adsorbed. Each fragment is alone in its cell on a clean face, where a film that grows is crowded and rough. Energies are electronic, with no zero-point energy unless they say so. The slab is Al48Ni36, with its lowest 48 atoms held, in a cell of 1.00 nm² by 25 Å, with a dipole correction. Its k-mesh is 2×2 shifted for structures and 3×3 shifted for energies, which are extrapolated from a Gaussian smearing of 0.2 eV. Each energy had a search for lower electronic states. rev-vdW-DF2's also tested for a magnet, and the other methods have spin only where it found one. Wavenumbers are with the slab held still, so by the reduced mass the stretch of a bond to one of its atoms is too low, by up to about half where that atom is much the lighter. Reactants and products are each at their lowest found, and apart, from runs that aren't among those timed here. Atoms count as bonded within 1.22 times the sum of their covalent radii plus 0.1 Å, and hollows of different stacking aren't told apart.", "search": "The learned potential PET-MAD began 18 scans and 40 guesses with the bonds half made, and refined the lowest, which it also tried at 24 other places. Another learned potential climbed from 32 copies of the lowest tops. DFT tried 2 of the lowest paths, and a lower one may exist. Moves between sites and conformers are taken to be faster than the step. One calculator jumped between all these structures, which is the likely cause of any warning on its trajectory's energy.", "known_errors": ["Against 15 barriers of small molecules on Ru, Rh, Ir and NiAl, derived from measurements (three are those of functionals that match molecular beams, one of them RPBE), the mean absolute error was 0.41 eV (46% of the mean size) in rev-vdW-DF2, 0.50 (55%) in r²SCAN+rVV10, 0.35 (39%) in optB88-vdW and 0.16 (18%) in RPBE. On average rev-vdW-DF2 put the 7 from the gas 0.56 eV (77%) too low, the 5 splittings on the surface 0.29 eV (31%) too low and the 3 recombinations 0.28 eV (22%) too high. In rev-vdW-DF2, 29 differences between them of over 0.2 eV (0.87 on average) were 58% off, and 86% had the right sign. So rev-vdW-DF2 missed our pass mark (0.2 eV and 25%, with differences under 50% off and 85% right in sign). RPBE met it. Trends between faces are barely tested. No measured case had a halogen, a precursor or a large ligand, or was on Mo or a silicide.", "A random 162 steps were searched again on PET-MAD alone, about three times as hard and from another seed. In rev-vdW-DF2 its top was over 0.1 eV lower (about 14% of a typical barrier) in 24, and that much higher in 11. Only 10 of the lower ones were converged saddles that lead to the products, and those were at most 0.5 eV lower.", "As a test of the program alone, VASP made r²SCAN+rVV10 single points on the same structures for 1099 steps of smaller fragments without spin. Its barriers differed from our DFT code's by a mean 0.004 eV (0.6% of their mean size), and by at most 0.03."], "outcome": "The top is a saddle that was converged on DFT's forces, with a negative curvature along its mode. DFT relaxations from its two sides gave the structures before and after it. Those could stop at 0.05 eV/Å, so either may be a shelf and no true minimum.", "top_above_the_reactants_eV": {"rev-vdW-DF2": 1.24, "r²SCAN+rVV10": 1.2, "optB88-vdW": 1.23, "RPBE": 1.24, "range": "0.04 eV, 3% of their mean size (0.04 eV without RPBE)"}, "reaction_energy_eV": {"rev-vdW-DF2": -0.36, "r²SCAN+rVV10": -0.37, "optB88-vdW": -0.44, "RPBE": -0.39, "range": "0.08 eV, 21% of their mean size (0.08 eV without RPBE)", "signs": "agree"}, "rates": {"about": "By transition-state theory, at kT/h over the highest in free energy of the top and the two sides, with no tunnelling, diffusion or count of equivalent paths. Where two fragments meet, a constant is per site, and is to be multiplied by both coverages. The adsorbate's atoms vibrate harmonically on a rigid slab, with imaginary modes and those under 50 cm⁻¹ raised to that, which understates the entropy of what is loosely bound.", "°C": [200, 300, 400], "forward": {"rev-vdW-DF2_zero_point_change_to_the_top_eV": -0.07, "rev-vdW-DF2_prefactor_over_the_top_at_300_°C_per_s": "1.3e+13", "log10_rate_constant_per_s": {"rev-vdW-DF2": [0.7, 2.9, 4.5], "r²SCAN+rVV10": [1.1, 3.2, 4.8], "optB88-vdW": [0.7, 3.0, 4.5], "RPBE": [0.7, 2.9, 4.5], "range": [0.4, 0.3, 0.3], "range_without_RPBE": [0.4, 0.3, 0.3]}}, "backward": {"rev-vdW-DF2_zero_point_change_to_the_top_eV": 0.01, "rev-vdW-DF2_prefactor_over_the_top_at_300_°C_per_s": "7.4e+12", "log10_rate_constant_per_s": {"rev-vdW-DF2": [-4.3, -1.3, 0.8], "r²SCAN+rVV10": [-4.0, -1.1, 1.0], "optB88-vdW": [-5.1, -1.9, 0.3], "RPBE": [-4.6, -1.6, 0.6], "range": [1.1, 0.8, 0.7], "range_without_RPBE": [1.1, 0.8, 0.7]}}}, "in_rev-vdW-DF2": {"apart": {"CH2CHCH*": "C to 2 Al; C to 1 Al (×2)", "CH2*": "C to 2 Al", "C2H2*": "C to 2 Al (×2)"}, "along_the_path": {"before": {"eV_against_the_top_on_the_structures_mesh": -1.22, "parting_C3–C5_Å": 1.54, "bonded": "C to 2 Al; C to 1 Al (×2)"}, "top": {"eV_against_the_top_on_the_structures_mesh": 0.0, "parting_C3–C5_Å": 2.06, "bonded": "C to 2 Al (×3)"}, "after": {"eV_against_the_top_on_the_structures_mesh": -1.02, "parting_C3–C5_Å": 3.71, "bonded": "C to 2 Al (×3)"}}, "at_the_top": {"bonds_to_the_slab_Å": {"C1–Al(s)": [2.05, 2.1], "C3–Al(s)": [2.03, 2.44], "C5–Al(s)": [2.0, 2.35]}, "own_bonds_Å": {"C1–H2": 1.1, "C1–C3": 1.5, "C3–H4": 1.1, "C5–H6": 1.1, "C5–H7": 1.1}, "bader_charge_e": -2.88, "bader_charges_e": {"C1": -1.22, "H2": 0.0, "C3": -0.71, "H4": 0.03, "C5": -1.01, "H6": 0.01, "H7": 0.01}, "work_function_eV": {"clean": 4.22, "with_it": 4.02}, "largest_move_of_a_slab_atom_Å": 0.28, "wavenumbers_cm-1": "404i 177 210 324 418 454 495 517 559 762 799 816 906 984 1069 1185 1319 2919 2939 2988 3018", "structure_Å": "C1 0.00 0.00 1.50; H2 -0.47 0.15 2.48; C3 1.41 -0.50 1.58; H4 1.85 -0.33 2.58; C5 1.90 -2.49 1.69; H6 1.31 -2.99 2.47; H7 2.87 -2.18 2.10; Al(s) 0.12 1.58 0.12; Al(s) -1.32 -0.67 0.07; Al(s) 2.55 0.03 -0.02; Al(s) 0.99 -2.24 -0.07; Al(s) 3.11 -3.78 0.13"}}, "run_times": ["a search for a fragment's poses with the learned potential PET-MAD (91 atoms): 508 s on 16 vCPUs (Intel Xeon).", "a search for a step's saddles with the learned potential PET-MAD (91 atoms): 1,032 s on 16 vCPUs (AMD EPYC).", "rev-vdW-DF2 search for a saddle and its ends in our DFT code, with the learned potential PET-MAD choosing the steps (91 atoms): 677 s on 16 vCPUs (AMD EPYC).", "rev-vdW-DF2 relaxation of a slab in our DFT code (84 atoms): 53 s on 16 vCPUs (Intel Xeon).", "rev-vdW-DF2 single point on a slab in our DFT code, with a search for lower electronic states, 3 runs (84 to 91 atoms): 25 to 516 s each on 16 vCPUs (AMD EPYC, Intel Xeon).", "r²SCAN+rVV10 single point on a slab in our DFT code, with a search for lower electronic states, 2 runs (84 to 91 atoms): 100 to 214 s each on 16 vCPUs (AMD EPYC, Intel Xeon).", "optB88-vdW single point on a slab in our DFT code, with a search for lower electronic states, 2 runs (84 to 91 atoms): 37 to 50 s each on 16 vCPUs (AMD EPYC, Intel Xeon).", "RPBE single point on a slab in our DFT code, with a search for lower electronic states, 2 runs (84 to 91 atoms): 58 to 62 s each on 16 vCPUs (Intel Xeon).", "searches for saddles and their ends with a learned potential, and not DFT (91 atoms): 7 s on one shared H100.", "rev-vdW-DF2 force constants of an adsorbate by finite differences in our DFT code, 2 runs (91 atoms): 292 to 717 s each on 16 vCPUs (Intel Xeon)."]}